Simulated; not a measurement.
{"series": "The residual resistivity of amorphous Ir–Ti", "what_changes": "the share of Ti", "about": "These values are gathered from the members' own records, and the series may have further members that aren't given here. A pair of members is compared in the methods that have both. The methods disagree on it if two put it in opposite orders, each by more than any stated margin, and it's otherwise too close to tell if one is within that margin. Signs are counted likewise. A percentage is null where the mean size is within the margin. Agreement between methods doesn't show that they're right.", "quantities": [{"quantity": "the residual resistivity, in µΩ·cm", "methods_and_checks": ["The Kubo–Greenwood formula on plane-wave DFT in VASP, with our own extrapolation from an added scattering rate η to none, in three glasses of about 140 atoms that a learned potential quenched, with their atoms at rest after relaxations by a learned potential and then PBEsol. The cells' scatter leaves a value unsure by several per cent or more, in all the methods alike, so close members' order is unsure. We haven't tested the size of the glass's cell, or the speed of its quench. This method missed its lab check on glasses. r²SCAN (or PBEsol, for one with moments) was off by a factor of 1.5 on average, where our limit for passing is 1.35, against the measured resistivities of 14 amorphous alloys of transition metals with Si, Al or N. It was too low for 12 of them, and sevenfold too low for the richest in Si. It also put two of Ti with Si in the wrong order, among three pairs that differ only in composition. All were of two elements, only one had N, and none had Cu, Ru, Rh, Ir, B, C, O or two transition metals."], "members": [{"member": "35.0 at.% Ti", "r²SCAN": 168.0, "PBEsol": 161.0, "LDA": 159.0}, {"member": "50.0 at.% Ti", "r²SCAN": 205.0, "PBEsol": 188.0, "LDA": 183.0}, {"member": "65.0 at.% Ti", "r²SCAN": 183.0, "PBEsol": 162.0, "LDA": 156.0}], "agreement": {"margin": 10.0, "all methods": {"on_each_member's_sign": {"agree": 3, "disagree": 0}, "on_each_pair's_order": {"agree": 2, "disagree": 0, "too_close_to_tell": 1}}, "PBEsol against r²SCAN": {"on_each_member's_sign": {"agree": 3, "disagree": 0}, "on_each_pair's_order": {"agree": 2, "disagree": 0, "too_close_to_tell": 1}, "mean_difference": -15.0, "mean_absolute_difference_as_percent_of_the_mean_size": 8.1, "mean_absolute_difference_in_changes_between_members_as_percent_of_their_mean_size": 37.8}, "LDA against r²SCAN": {"on_each_member's_sign": {"agree": 3, "disagree": 0}, "on_each_pair's_order": {"agree": 2, "disagree": 0, "too_close_to_tell": 1}, "mean_difference": -19.3, "mean_absolute_difference_as_percent_of_the_mean_size": 10.4, "mean_absolute_difference_in_changes_between_members_as_percent_of_their_mean_size": 48.6}}}]}